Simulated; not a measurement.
{"formula": "SrNb2O6", "space_group": "P2_1/c", "property": "point defect", "of": {"defect": "Cl on O's site", "site": ["O", "4e", 0.2486, 0.1408, 0.3711]}, "method": {"name": "HSE06 supercell at one k-point, with the atoms held where r²SCAN left them after a search in PBEsol, and corrected for its size", "program": "VASP 6.6.1, with our DFT code for the band gap and the permittivities, and pydefect 0.10.1 for the correction", "known_error": "Twenty donors' levels were 0.13 eV from measured ones on average, but the eight deeper than 0.1 eV were 0.3 off and the worst 1.2."}, "notes": ["Charges from +1 to −1 were calculated, in a supercell of 72 atoms whose images lie 9.5 Å apart. There, at one mean-value k-point, away from Γ, VASP relaxed ten defect structures with PBEsol, and then, with r²SCAN, the best at each charge that the defect held. A relaxation stops, often at its first step in the second functional, once it is predicted to gain under 4 meV more in the first or 8 meV in the second, and that gain is counted. One that runs out of steps may have up to 50 meV left. The size correction (after Kumagai and Oba) uses a static permittivity of 16 to 51 by axis. Of three sites it is on the one that is lowest at a charge of +1, by 0.03 and 0.32 eV in PBEsol. Its other charges were started only there, and on another site its levels may differ. Of the six sites that O has, only three were calculated.", "Only the nearest neighbours are listed, so longer bonds may be left out.", "In such a compound of Nb, HSE06's gap may be too wide as well as too narrow, and the levels' depths err with it.", "The remaining notes are on the crystal's structure and ground state.", "In a wide-gap oxide of Ti, V, Nb, Ta, Mo or W, the gap in r²SCAN is typically 0 to 15% below the measured edge of absorption, by our tests."], "caution": "Some of these results are doubtful; see the notes after them.", "values": {"host_band_gap_eV": 4.53, "stable_charges": [1, 0], "further_charges_may_be_stable": true, "transition_levels": [{"charges": "+1/0", "above_valence_band_eV": null, "below_conduction_band_eV": null}]}, "structure": {"cell": {"a": 7.717, "b": 5.601, "c": 11.046, "beta": 90.32}, "sites": [["Sr", "4e", 0.2499, 0.0352, 0.0391], ["Nb", "4e", 0.0122, 0.5258, 0.144], ["Nb", "4e", 0.4765, 0.0336, 0.3573], ["O", "4e", 0.0336, 0.7187, 0.9743], ["O", "4e", 0.0483, 0.6373, 0.712], ["O", "4e", 0.2486, 0.1408, 0.3711], ["O", "4e", 0.2508, 0.0328, 0.6462], ["O", "4e", 0.4491, 0.6421, 0.7129], ["O", "4e", 0.4668, 0.7195, 0.9743]], "relaxed_in": "r²SCAN", "starting_structure": "a measured one from the Crystallography Open Database"}, "ground_state": {"method": "r²SCAN", "program": "our DFT code", "energy_above_hull_meV_per_atom": 0, "magnetic_order": "none"}, "notes_on_the_results": {"notes": ["VASP then ran HSE06 on two of the defect's structures and on the perfect cell, with the atoms held. Those are the states that were stable in r²SCAN or might become so, and the hybrid hasn't tested any other charge. The valence-band top is the perfect cell's highest level, moved by r²SCAN's step from its k-point to the true top, and the gap of 4.5 eV is HSE06's by our DFT code.", "A carrier is widely spread in the hybrid. In so small a cell its exchange with itself and the size correction then make its level too deep, so that isn't settled.", "As the Fermi level rises through the gap, the defect's charge goes from +1 to 0. (+1/0) isn't settled, and came out 4.16 eV above the valence-band top and 0.37 eV below the conduction-band bottom. No negative state was found to be stable in the gap (but no starting structure put a second electron into the first one's distortion).", "Counting from the valence-band top, the study from r²SCAN's energies, in the same gap, has (+1/0) at 4.09 eV. That study's energy at a charge of 0 isn't plain r²SCAN's, whose self-interaction tends to spread a carrier. The trapped electron's energy is taken from its orbital, as calculated in the same structure without that carrier.", "At a charge of +1, it has 2 Nb at 2.44 to 2.47 Å, 5 O at 2.70 to 2.91 Å and 1 Sr at 2.73 Å, where O had 2 Nb at 1.87 to 2.12 Å, 1 Sr at 2.60 Å and 4 O at 2.76 to 2.81 Å, and lies 0.5 Å off the site. At a charge of 0, with one unpaired electron and 65% of the atoms' spin on two Nb, it has 2 Nb at 2.44 Å, 5 O at 2.71 to 2.94 Å and 1 Sr at 2.73 Å, where O had 2 Nb at 1.87 to 2.12 Å, 1 Sr at 2.60 Å and 4 O at 2.76 to 2.81 Å, and lies 0.5 Å off the site.", "At a charge of 0 a carrier has a wide orbital, which in so small a cell gains up to 0.14 eV too much by exchange with itself, so it may be bound that much less. With self-interaction taken out, the study in r²SCAN traps an electron 0.44 eV from the conduction-band bottom, at a charge of 0. Methods can differ by half an eV or more on such a carrier, even on one structure.", "At a charge of −1 the extra electrons spread widely from each of the search's usual starting structures that settled in PBEsol, whose conduction band lies too low. So four distorted starting structures were relaxed again at a k-point where that band lies 0.07 eV higher. None gave a settled structure with those electrons localised in the gap. A DX centre isn't ruled out."]}, "run_times": {"this_property": ["Our DFT code, r²SCAN single point, 2 runs (36 atoms): 22 s (24 k-points) and 54 s (90 k-points) on 4 vCPUs (Intel Xeon 6975P-C).", "Our DFT code, HSE06 single point (36 atoms, 18 k-points): 1.7 min on 16 vCPUs (AMD EPYC 9R45).", "Our DFT code, r²SCAN single point with band energies (36 atoms, 48 k-points, bands at 4 k-points): 35 s on 4 vCPUs (Intel Xeon 6975P-C).", "Our DFT code, r²SCAN DFPT Γ-point phonons, permittivity and Born charges with their ground state (36 atoms, 24 k-points, further k-points of its own for the field's response): 7 s on one H100 GPU.", "pydefect, finite-size charge corrections, 13 runs: 2 to 3 s each on 4 vCPUs (AMD EPYC), summing to 34 s.", "Its runs, timed or not, include those on the perfect crystal, and the semilocal search for the defect's structures."]}}